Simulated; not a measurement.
{"material": "amorphous Mg₃₁Al₃₀Si₂₆B₁₃ oxide", "family": "silicate glasses and oxynitrides", "design": {"base": "Si", "second": "B", "second_percent": 13, "third": "Al", "third_percent": 30, "fourth": "Mg", "fourth_percent": 31, "nitrogen": 0}, "nominal_atomic_percent": {"Al": 12.12, "B": 5.25, "Mg": 12.53, "O": 59.6, "Si": 10.51}, "method": "One cell of this glass, which learned potentials quenched from the melt and DFT then relaxed. One cell's values scatter about the glass's. Springs kept the hot anions from pairing. So fast a quench leaves more disorder than a real glass has, and the composition may really crystallise or unmix. VASP then calculated the cells in r²SCAN+rVV10 at one k-point, without spin. A cell counts as relaxed if no force is over 0.15 eV/Å. A learned potential proposes how the ions follow a strain or a field, and directions in which it slides are pinned. That can leave one cell's modulus a fifth too high. The moduli are Voigt's averages, an upper bound. Neighbours are counted within 1.32 times the cation's usual distance to its three nearest anions, and their means are over the cations. The mean bond length averages each kind of bond's median. The formation energy is from the elements' crystals and molecules, whose runs had their own cutoff and k-meshes, with no correction. The electrons' responses are plain r²SCAN's. The spectrum is of independent electrons on a finer mesh, with the empty bands raised by HSE06's shift. Tauc's line is fitted where α is 30,000 to 200,000 per cm, and no gap is given where it ends well below the cells' lowest transitions. The index is at 633 nm, from ε∞ in a finite field, with that spectrum's dispersion.", "check_against_measurements": {"summary": "Against measurements on dense films and bulk glasses of oxides and oxynitrides, this method's mean error, and its root-mean-square error in a change, were: density 1% low and 5% (45 cases); Young's modulus 18% low and 21% (29 cases); index 1% high and 3% (34 cases); dielectric constant κ 3% low and 37% (76 cases); Tauc gap 13% low and 23% (31 cases, and 1 with no value). Over amorphous materials of all sorts, they were 1% high and 2% for 50 bond lengths, and 1% high and 13% for 53 coordination numbers. No formation energy or thermal conductivity was compared.", "properties": {"density": {"bar": "met", "least_change_taken_as_resolved": "12%"}, "Young's modulus": {"bar": "missed, with an error in a change of 21% (23% among films), against a bar of 11% and 64% for predicting no change", "least_change_taken_as_resolved": "26%"}, "refractive index": {"bar": "missed, with an error in a change of 4.1% among films, against a bar of 3.5% and 19% for predicting no change", "least_change_taken_as_resolved": "7%"}, "dielectric constant κ": {"bar": "missed, with an error in a change of 37% (45% among films), against a bar of 15% and 90% for predicting no change", "least_change_taken_as_resolved": "57%"}, "Tauc gap": {"bar": "missed, with an error in a change of 23%, against a bar of 9% and 39% for predicting no change", "least_change_taken_as_resolved": "26%"}, "mean bond length": {"bar": "missed, with an error in a change of 2.7% among films, against a bar of 2% and 22% for predicting no change", "least_change_taken_as_resolved": "4%"}, "mean coordination number": {"bar": "missed, with an error in a change of 13% (15% among films), against a bar of 10% and 69% for predicting no change", "least_change_taken_as_resolved": "17%"}}}, "atoms_in_the_cell": {"Al": 13, "B": 5, "Mg": 13, "O": 62, "Si": 11}, "density_g_per_cm3": 2.64, "youngs_modulus_gpa": 93.308, "mean_coordination": 4.286, "mean_bond_length_angstrom": 1.81, "formation_energy_ev_per_atom": -2.99, "bulk_modulus_gpa": 68.889, "shear_modulus_gpa": 36.613, "failures": [], "structure_from_the_learned_potential": {"cubic_cell_side_angstrom": 10.858, "positions_angstrom": {"Al": [[8.445, 6.687, 10.292], [2.393, 6.888, 4.35], [6.522, 0.285, 9.765], [4.69, 7.969, 6.149], [8.557, 6.325, 7.195], [5.135, 2.448, 7.998], [5.933, 8.573, 0.393], [6.654, 0.092, 3.801], [4.846, 2.985, 1.725], [10.349, 2.025, 7.291], [10.321, 7.472, 4.784], [2.199, 8.764, 6.26], [8.462, 8.025, 2.412]], "B": [[1.878, 6.802, 8.387], [9.208, 0.833, 9.723], [6.369, 1.885, 5.581], [10.3, 9.96, 3.283], [3.283, 4.849, 8.169]], "Mg": [[10.567, 7.976, 8.231], [10.751, 8.058, 0.69], [1.26, 1.145, 4.389], [5.322, 7.791, 3.007], [8.176, 2.767, 3.049], [6.007, 4.576, 9.569], [9.241, 0.573, 1.489], [4.145, 0.519, 5.65], [8.061, 0.044, 7.002], [7.502, 8.448, 5.446], [7.235, 5.841, 4.231], [10.587, 4.607, 8.536], [3.864, 0.477, 10.627]], "O": [[6.193, 5.99, 2.545], [6.565, 3.43, 2.149], [1.231, 2.903, 3.153], [9.975, 6.83, 6.385], [6.071, 1.386, 6.811], [8.803, 5.687, 8.806], [6.791, 3.514, 8.013], [5.674, 1.462, 4.508], [3.118, 9.987, 1.565], [7.405, 2.811, 5.439], [1.723, 7.882, 0.816], [9.113, 1.13, 8.408], [7.279, 10.278, 5.284], [3.261, 7.76, 3.079], [0.088, 0.219, 3.089], [5.367, 1.578, 9.507], [9.393, 3.546, 7.102], [9.637, 7.975, 9.997], [4.431, 4.148, 8.442], [4.485, 7.812, 0.948], [5.108, 4.284, 0.47], [8.463, 7.477, 4.086], [5.889, 7.508, 4.926], [3.73, 3.805, 2.697], [6.927, 10.047, 8.414], [5.463, 10.117, 10.669], [3.094, 6.137, 8.552], [1.74, 8.099, 7.878], [6.874, 7.776, 9.899], [5.235, 10.085, 3.136], [3.074, 0.58, 3.898], [3.003, 3.134, 5.069], [2.208, 0.881, 9.771], [0.331, 2.678, 8.837], [7.305, 5.356, 0.102], [1.004, 2.21, 6.286], [4.373, 1.307, 1.585], [9.149, 6.716, 1.342], [3.274, 7.049, 5.847], [7.689, 7.823, 7.333], [1.159, 7.948, 5.018], [9.736, 9.28, 2.169], [10.033, 9.429, 4.564], [1.228, 10.352, 6.0], [6.961, 8.525, 1.796], [10.71, 6.661, 3.281], [3.612, 1.889, 7.135], [2.275, 4.219, 7.45], [3.818, 9.524, 6.064], [1.155, 2.655, 0.507], [9.748, 2.416, 1.908], [7.839, 0.806, 2.808], [9.767, 9.484, 7.178], [0.004, 4.714, 1.558], [8.733, 4.763, 3.254], [1.969, 5.284, 3.995], [0.716, 6.219, 8.751], [10.41, 0.777, 10.431], [9.775, 0.87, 5.977], [5.219, 7.982, 7.823], [7.612, 5.247, 6.162], [8.113, 0.577, 10.517]], "Si": [[0.3, 3.128, 1.785], [2.521, 3.851, 3.695], [3.925, 0.083, 2.638], [2.446, 2.869, 6.568], [9.855, 5.602, 2.452], [3.04, 8.306, 1.537], [10.485, 10.262, 5.997], [7.808, 3.738, 6.773], [6.619, 8.442, 8.386], [6.372, 4.901, 1.381], [0.918, 1.721, 10.05]]}}, "structure_relaxed_by_dft": {"cubic_cell_side_angstrom": 10.833, "positions_angstrom": {"Al": [[8.427, 6.674, 10.277], [2.381, 6.875, 4.353], [6.502, 0.288, 9.758], [4.684, 7.948, 6.137], [8.549, 6.311, 7.19], [5.133, 2.445, 7.98], [5.915, 8.537, 0.399], [6.633, 0.075, 3.775], [4.818, 2.967, 1.686], [10.33, 2.028, 7.277], [10.302, 7.46, 4.777], [2.197, 8.765, 6.256], [8.446, 8.006, 2.406]], "B": [[1.88, 6.807, 8.394], [9.183, 0.834, 9.704], [6.367, 1.872, 5.558], [10.271, 9.945, 3.273], [3.287, 4.852, 8.167]], "Mg": [[10.544, 7.982, 8.223], [10.72, 8.064, 0.674], [1.25, 1.147, 4.385], [5.304, 7.77, 3.004], [8.154, 2.752, 3.035], [6.02, 4.558, 9.546], [9.233, 0.563, 1.48], [4.148, 0.513, 5.625], [8.029, 0.062, 6.989], [7.495, 8.432, 5.44], [7.228, 5.836, 4.234], [10.578, 4.604, 8.522], [3.847, 0.441, 10.582]], "O": [[6.174, 5.966, 2.557], [6.53, 3.402, 2.143], [1.187, 2.895, 3.173], [9.963, 6.824, 6.38], [6.071, 1.377, 6.794], [8.794, 5.669, 8.797], [6.787, 3.5, 7.985], [5.663, 1.454, 4.484], [3.094, 9.945, 1.55], [7.402, 2.804, 5.413], [1.712, 7.842, 0.781], [9.087, 1.143, 8.389], [7.244, 10.259, 5.278], [3.239, 7.742, 3.077], [0.086, 0.232, 3.082], [5.351, 1.579, 9.493], [9.39, 3.552, 7.082], [9.595, 7.981, 9.967], [4.439, 4.146, 8.422], [4.474, 7.769, 0.949], [5.091, 4.277, 0.455], [8.454, 7.459, 4.08], [5.885, 7.494, 4.916], [3.659, 3.756, 2.631], [6.925, 10.028, 8.409], [5.449, 10.078, 10.644], [3.095, 6.136, 8.566], [1.743, 8.106, 7.873], [6.857, 7.747, 9.886], [5.207, 10.052, 3.125], [3.058, 0.58, 3.886], [3.006, 3.152, 5.055], [2.196, 0.833, 9.721], [0.332, 2.669, 8.831], [7.3, 5.34, 0.114], [1.007, 2.215, 6.274], [4.354, 1.285, 1.558], [9.134, 6.703, 1.332], [3.274, 7.02, 5.843], [7.675, 7.803, 7.324], [1.16, 7.949, 5.018], [9.711, 9.264, 2.156], [10.002, 9.412, 4.558], [1.223, 10.349, 5.989], [6.939, 8.493, 1.803], [10.692, 6.66, 3.27], [3.618, 1.896, 7.109], [2.274, 4.224, 7.443], [3.814, 9.503, 6.042], [1.18, 2.603, 0.528], [9.707, 2.412, 1.873], [7.835, 0.787, 2.803], [9.736, 9.477, 7.169], [0.022, 4.7, 1.541], [8.718, 4.749, 3.237], [1.953, 5.279, 3.98], [0.713, 6.227, 8.76], [10.389, 0.759, 10.411], [9.745, 0.885, 5.956], [5.204, 7.981, 7.81], [7.604, 5.243, 6.151], [8.088, 0.588, 10.506]], "Si": [[0.296, 3.109, 1.777], [2.492, 3.841, 3.676], [3.899, 0.076, 2.618], [2.448, 2.878, 6.552], [9.844, 5.59, 2.437], [3.023, 8.262, 1.525], [10.453, 10.25, 5.983], [7.805, 3.73, 6.745], [6.608, 8.425, 8.379], [6.352, 4.885, 1.382], [0.923, 1.696, 10.03]]}}, "run_times": ["melt and quench on the learned potential PET-MAD-S 1.6 (with VASP's single points, to correct its pressure), 6 runs (97 to 104 atoms): 5,307 to 8,436 s each on 4 vCPUs (AMD EPYC, Intel Xeon).", "r²SCAN+rVV10 relaxation in VASP, 6 runs (97 to 104 atoms): 204 to 555 s each on 16 vCPUs (AMD EPYC, Intel Xeon).", "r²SCAN response to a field in VASP, 4 runs (97 to 104 atoms): 877 to 1,299 s each on 16 vCPUs (AMD EPYC).", "r²SCAN+rVV10 force constants in VASP, 4 runs (97 to 104 atoms): 390 to 563 s each on 16 vCPUs (AMD EPYC, Intel Xeon).", "r²SCAN+rVV10 elastic constants in VASP, 6 runs (97 to 104 atoms): 595 to 1,580 s each on 16 vCPUs (AMD EPYC, Intel Xeon).", "HSE06 levels in VASP, 4 runs (97 to 104 atoms): 91 to 137 s each on 16 vCPUs (AMD EPYC).", "r²SCAN optical spectrum in VASP, 4 runs (97 to 104 atoms): 376 to 820 s each on 16 vCPUs (AMD EPYC, Intel Xeon)."]}